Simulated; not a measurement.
{"series": "Core levels after a step on bare Co(0001): WF₆ loses one F after another, the first as it arrives from the gas", "what_changes": "the number of ligands already lost", "about": "These values are gathered from the members' own records, and the series may have further members that aren't given here. A pair of members is compared in the methods that have both. The methods disagree on it if two put it in opposite orders, each by more than any stated margin, and it's otherwise too close to tell if one is within that margin. Signs are counted likewise. A percentage is null where the mean size is within the margin. Agreement between methods doesn't show that they're right.", "quantities": [{"quantity": "W 4f7/2 binding energy from the Fermi level, in eV", "methods_and_checks": ["Plane-wave PAW DFT in VASP 6.6.1, as the difference of total energies with and without a core hole, corrected on a surface for the hole's periodic images. Each functional takes the same structure, which r²SCAN+rVV10 in our DFT code relaxed, mostly from a learned potential's proposal. Each element's binding energies are tied to one measured line, so the functionals' agreement on their size shows little, and it's their changes between members that test them. The runs have a frozen core, and on our test molecules r²SCAN's 2p shifts of Al, Si, P and S were on average 6 to 7% larger than all-electron PySCF's, by up to 0.6 eV, and some metals' were off by as large a share or more. A small shift whose initial- and final-state parts nearly cancel can be off by a larger one. A member with unlike atoms of an element gives the sort that its note names. Unless the quantity names an element, that atom can be of another element from one member to the next, as the one that binds comes first. Outside metals each face has its own zero, its vacuum level, so a change of binding energy between faces includes that of their potentials, and spectra wouldn't show it as it stands. Members can differ in their site and coverage, and their own records have the known errors."], "members": [{"member": "0", "note": "4f7/2 of W in F5W, bonded to 5 F, and to Co of the surface; its own record has a doubt; its sort is unchecked against measurements", "r²SCAN": 33.57, "RPBE": 33.64, "PBEsol": 33.66}, {"member": "1", "note": "4f7/2 of W in F4W, bonded to 4 F, and to Co of the surface; its sort is unchecked against measurements", "r²SCAN": 33.5, "RPBE": 33.53, "PBEsol": 33.55}], "agreement": {"margin": 0.1, "all methods": {"on_each_member's_sign": {"agree": 2, "disagree": 0}, "on_each_pair's_order": {"agree": 0, "disagree": 0, "too_close_to_tell": 1}}, "RPBE against r²SCAN": {"on_each_member's_sign": {"agree": 2, "disagree": 0}, "on_each_pair's_order": {"agree": 0, "disagree": 0, "too_close_to_tell": 1}, "mean_difference": 0.05, "mean_absolute_difference_as_percent_of_the_mean_size": 0.1, "mean_absolute_difference_in_changes_between_members_as_percent_of_their_mean_size": null}, "PBEsol against r²SCAN": {"on_each_member's_sign": {"agree": 2, "disagree": 0}, "on_each_pair's_order": {"agree": 0, "disagree": 0, "too_close_to_tell": 1}, "mean_difference": 0.07, "mean_absolute_difference_as_percent_of_the_mean_size": 0.2, "mean_absolute_difference_in_changes_between_members_as_percent_of_their_mean_size": null}}}, {"quantity": "F 1s binding energy from the Fermi level, in eV", "methods_and_checks": ["Plane-wave PAW DFT in VASP 6.6.1, as the difference of total energies with and without a core hole, corrected on a surface for the hole's periodic images. Each functional takes the same structure, which r²SCAN+rVV10 in our DFT code relaxed, mostly from a learned potential's proposal. Each element's binding energies are tied to one measured line, so the functionals' agreement on their size shows little, and it's their changes between members that test them. The runs have a frozen core, and on our test molecules r²SCAN's 2p shifts of Al, Si, P and S were on average 6 to 7% larger than all-electron PySCF's, by up to 0.6 eV, and some metals' were off by as large a share or more. A small shift whose initial- and final-state parts nearly cancel can be off by a larger one. A member with unlike atoms of an element gives the sort that its note names. Unless the quantity names an element, that atom can be of another element from one member to the next, as the one that binds comes first. Outside metals each face has its own zero, its vacuum level, so a change of binding energy between faces includes that of their potentials, and spectra wouldn't show it as it stands. Members can differ in their site and coverage, and their own records have the known errors."], "members": [{"member": "0", "note": "1s of F, bonded to 3 Co of the surface; its sort is unchecked against measurements", "r²SCAN": 683.78, "RPBE": 683.75, "PBEsol": 683.85}, {"member": "1", "note": "1s of F, bonded to 3 Co of the surface; its sort is unchecked against measurements", "r²SCAN": 683.75, "RPBE": 683.69, "PBEsol": 683.81}], "agreement": {"margin": 0.1, "all methods": {"on_each_member's_sign": {"agree": 2, "disagree": 0}, "on_each_pair's_order": {"agree": 0, "disagree": 0, "too_close_to_tell": 1}}, "RPBE against r²SCAN": {"on_each_member's_sign": {"agree": 2, "disagree": 0}, "on_each_pair's_order": {"agree": 0, "disagree": 0, "too_close_to_tell": 1}, "mean_difference": -0.045, "mean_absolute_difference_as_percent_of_the_mean_size": 0.0, "mean_absolute_difference_in_changes_between_members_as_percent_of_their_mean_size": null}, "PBEsol against r²SCAN": {"on_each_member's_sign": {"agree": 2, "disagree": 0}, "on_each_pair's_order": {"agree": 0, "disagree": 0, "too_close_to_tell": 1}, "mean_difference": 0.065, "mean_absolute_difference_as_percent_of_the_mean_size": 0.0, "mean_absolute_difference_in_changes_between_members_as_percent_of_their_mean_size": null}}}, {"quantity": "shift from the substrate's own line, of a surface atom that the species has changed, in eV", "methods_and_checks": ["Plane-wave PAW DFT in VASP 6.6.1, as the difference of total energies with and without a core hole, corrected on a surface for the hole's periodic images. Each functional takes the same structure, which r²SCAN+rVV10 in our DFT code relaxed, mostly from a learned potential's proposal. Each element's binding energies are tied to one measured line, so the functionals' agreement on their size shows little, and it's their changes between members that test them. The runs have a frozen core, and on our test molecules r²SCAN's 2p shifts of Al, Si, P and S were on average 6 to 7% larger than all-electron PySCF's, by up to 0.6 eV, and some metals' were off by as large a share or more. A small shift whose initial- and final-state parts nearly cancel can be off by a larger one. A member with unlike atoms of an element gives the sort that its note names. Unless the quantity names an element, that atom can be of another element from one member to the next, as the one that binds comes first. Outside metals each face has its own zero, its vacuum level, so a change of binding energy between faces includes that of their potentials, and spectra wouldn't show it as it stands. Members can differ in their site and coverage, and their own records have the known errors."], "members": [{"member": "0", "note": "2p3/2 of surface Co bonded to 9 Co, and to F of the species; its own record has a doubt; its sort is unchecked against measurements", "r²SCAN": -0.1, "RPBE": -0.19, "PBEsol": -0.2}, {"member": "1", "note": "2p3/2 of surface Co bonded to 9 Co, and to F of the species; its own record has a doubt; its sort is unchecked against measurements", "r²SCAN": -0.1, "RPBE": -0.2, "PBEsol": -0.21}], "agreement": {"margin": 0.1, "all methods": {"on_each_member's_sign": {"agree": 0, "disagree": 0, "too_close_to_tell": 2}, "on_each_pair's_order": {"agree": 0, "disagree": 0, "too_close_to_tell": 1}}, "RPBE against r²SCAN": {"on_each_member's_sign": {"agree": 0, "disagree": 0, "too_close_to_tell": 2}, "on_each_pair's_order": {"agree": 0, "disagree": 0, "too_close_to_tell": 1}, "mean_difference": -0.095, "mean_absolute_difference_as_percent_of_the_mean_size": null, "mean_absolute_difference_in_changes_between_members_as_percent_of_their_mean_size": null}, "PBEsol against r²SCAN": {"on_each_member's_sign": {"agree": 0, "disagree": 0, "too_close_to_tell": 2}, "on_each_pair's_order": {"agree": 0, "disagree": 0, "too_close_to_tell": 1}, "mean_difference": -0.105, "mean_absolute_difference_as_percent_of_the_mean_size": null, "mean_absolute_difference_in_changes_between_members_as_percent_of_their_mean_size": null}}}]}